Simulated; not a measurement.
{"formula": "RbBr", "space_group": "Fm-3m", "property": "the electronic and static permittivities, Born charges and optical vibrations at Γ", "method": {"name": "the dielectric response, starting from the crystal as relaxed in HSEsol", "program": "our DFT code", "run_in": "HSEsol", "as_run": ["Our DFT code calculated the response to a field and the vibrations at Γ by perturbation theory in HSEsol, for the relaxed crystal."], "by_quantity": ["birefringence: HSEsol, of the electrons alone, at long wavelengths; in size", "refractive index: HSEsol, of the electrons alone, at long wavelengths"], "in_general": "Perturbation theory gives the electronic permittivity and, except in most magnets, the Born charges. Where it can't take the ground state's functional, another stands in. Harmonic vibrations give the ions' part. Against measurements, r²SCAN's electronic permittivity was typically 5% off (HSE06's 2%), at worst 31% high or 66% low, and the top frequency 3%. Across 120 crystals, r²SCAN's static permittivity was typically 4% off below 20, and 21% above. Our DFT code gives the electrons' response and force constants. A repeat uses VASP. Our own scripts take slopes where runs give only forces or Berry phases, impose symmetry and sum rules, find the modes, and apply Gonze and Lee's formulas."}, "notes": ["Our DFT code calculated the response to a field and the vibrations at Γ by perturbation theory in HSEsol, for the relaxed crystal."], "values": {"electronic_permittivity": 2.45, "static_permittivity": 5.0, "refractive_index": 1.565, "birefringence": 0, "lowest_optical_vibration_at_Γ_in_cm⁻¹": 87, "highest_vibration_at_Γ_without_the_longitudinal_shift_in_cm⁻¹": 87, "highest_vibration_at_Γ_with_the_longitudinal_shift_in_cm⁻¹": 125}, "structure": {"cell": {"a": 6.843}, "sites": [["Rb", "4a", 0, 0, 0], ["Br", "4b", 0.5, 0.5, 0.5]], "relaxed_in": "HSEsol", "starting_structure": "a measured one from the Crystallography Open Database"}, "notes_on_the_results": {"notes": ["Electronic permittivity ε∞, with the ions held: 2.45. Well below the gap and above the vibrations, the mean gives a refractive index of 1.565.", "Born charges in e, as means over directions: Rb +1.15, Br −1.15.", "Static permittivity, with the ions free and the cell held: 5.04. The ions' part comes from the vibration at 87 cm⁻¹, whose kinetic energy is 52% Br and 48% Rb.", "Optical vibrations at Γ, without the longitudinal shift, in cm⁻¹: 87* (×3). Those marked * are infrared-active. With the field that a long polar wave brings, the highest frequency in any direction is 125 cm⁻¹."]}, "run_times": {"this_calculation": ["Our DFT code, HSEsol DFPT Γ-point phonons with their ground state (2 atoms, 5×5×5 k-mesh): 22 s on 16 vCPUs (Intel Xeon).", "Our DFT code, HSEsol single point (2 atoms, 3×3×3 k-mesh): 2 s on 16 vCPUs (Intel Xeon).", "Our DFT code, HSEsol DFPT permittivity and Born charges with their ground state (2 atoms, 3×3×3 k-mesh, 4×4×4 k-mesh for the field's response in a reduced basis, 3×3×3 k-mesh for the exact exchange in that response): 22 s on 16 vCPUs (Intel Xeon).", "Together these used 12 vCPU-minutes."]}}